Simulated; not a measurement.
{"formula": "Ag6Zn4Al", "space_group": "Cmcm", "property": "optical response and colour of a metal", "method": {"name": "r²SCAN", "program": "dft", "known_error": "In our tests on 21 metals, its reflectance near 633 nm missed the measured one by 4 percentage points in the median, but by 19 to 28 in copper, TiN and AuAl₂, and in an earlier test by 38 in VN."}, "notes": ["The spectrum is that of independent particles, without local fields or spin–orbit coupling. The free electrons' damping isn't calculated, but taken as 0.1 eV. The transitions between bands are smeared by 0.1 eV, and their lifetimes, which would smooth peaks and dips, are left out.", "A reflectance is a flat surface's at normal incidence, and the colour is that of its mirror reflection in daylight. They and ε are means over polarisations. The film is free-standing and has that mean ε, and the sunlight is AM1.5G. The sphere is far smaller than the wavelength, and a value for a range is a mean over photon energy.", "r²SCAN puts the filled d bands of Ag too high, so any transitions from them begin too low, in a true metal by some tenths of an eV.", "The lowest plasmon is taken as the first energy at which ε₁ rises through zero with an ε₂ under 2, or under 5 if that zero is sharp."], "caution": "The crystal's structure or ground state is in some doubt; see the notes after the results.", "structure": {"cell": {"a": 4.237, "b": 8.149, "c": 20.512}, "sites": [["Ag", "4a", 0, 0, 0], ["Ag", "4c", 0, -0.0795, 0.25], ["Ag", "8f", 0, 0.3729, 0.5917], ["Ag", "8f", 0, 0.2522, 0.1791], ["Zn", "8f", 0, -0.0602, 0.1247], ["Zn", "8f", 0, 0.313, 0.0445], ["Al", "4c", 0, 0.5978, 0.25]], "relaxed_in": "r²SCAN", "starting_structure": "a calculated one from the Alexandria database"}, "values": {"unscreened_plasma_energy_of_free_electrons_eV": 7.48, "least_unscreened_plasma_energy_over_polarisations_eV": 6.34, "polarisation_of_plasmon_and_onset": "along b", "lowest_plasmon_eV": null, "interband_onset_eV": null, "reflectance_percent": {"450 nm": 73, "550 nm": 79, "633 nm": 82, "650 nm": 82}, "permittivity_at_633_nm": {"ε1": -25, "ε2": 17}, "interband_ε2": {"0.5 eV": 51, "0.75 eV": 24, "1 eV": 29, "1.25 eV": 27, "1.5 eV": 33, "2 eV": 15, "3 eV": 6.5, "5 eV": 3.2}, "plasmonic_quality_−ε1/ε2_at_633_nm": 1.4, "colour_CIELAB": {"L*": 91, "a*": 1, "b*": 5, "C*": 5}, "sunlight_absorbed_by_an_opaque_piece_percent": 21, "daylight_through_a_10_nm_film_percent": 25, "width_of_hyperbolic_range_eV": 0.0, "absorption_of_a_small_sphere_in_water_um2_per_um3": {"400 to 700 nm": 15, "700 to 1350 nm": 2.7}, "mean_interband_ε2_from_800_to_2500_nm": 29}, "ground_state": {"method": "r²SCAN", "program": "dft", "energy_above_hull_meV_per_atom": 66, "magnetic_order": "none"}, "notes_on_the_results": {"notes": ["The free electrons' plasma energy is 7.48 eV (7.7 along a, 8.3 along b and 6.3 along c). The plasmon is given for light polarised along b, where the crystal conducts best. That polarisation's ε₁ first rises through zero at 7.99 eV, but with an ε₂ of 2.3 that is too damped to count as a plasmon. With such a loss a zero counts only if its width is under a fifth of its energy, and this one's width is more than that energy. That polarisation has no plasmon up to 21 eV.", "Up to 8 eV, the mean ε₂ of the transitions between bands has a local peak of 35 at 1.6 eV. For light polarised along b, the ε₂ of the transitions between bands is already over 1 at 0.3 eV, the lowest energy that is looked at, so no onset is given.", "At 633 nm, depending on the polarisation, it reflects 85% along a, 82% along b and 80% along c, a contrast of 4 points by the unrounded values.", "Between 0.5 and 5 eV, a small sphere of it in water absorbs with its most prominent peak at 4.68 eV, where its cross-section for each volume is 152 μm² per μm³ and ε is −3.2 + 2.9i for the polarisation that absorbs most. The sphere's plasmon needs ε₁ near −3.5 and a small ε₂.", "The remaining notes are on the crystal's structure and ground state.", "The crystal's relaxation moved far from the starting structure."]}, "run_times": {"this_property": ["r²SCAN single point with independent-particle optics (22 atoms, 200 k-points, 100-point k-mesh for the optics, 275 bands, k·p interpolation between the k-points): 3.2 min on 16 vCPUs (Intel Xeon)."]}}